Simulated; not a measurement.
{"formula": "MoCuAl2", "space_group": "Cmmm", "property": "Bader charges", "method": {"name": "r²SCAN, with Bader's analysis of the density", "program": "our DFT code", "known_error": "In our tests on over 100 crystals, our DFT code's and VASP's mean charges of an element differed by 0.01 e in the median, and by about 0.3 e at most, in perchlorates, where our DFT code's match a calculation with all the electrons."}, "notes": ["A Bader charge is not an oxidation state: in a salt it's usually smaller, and in an alloy it also counts how the atoms share the space.", "Our own script averages the atoms' charges, and gives any maximum of the density on a bond between two like atoms of a non-metal or metalloid to those atoms.", "Electrons between the atoms, as in an electride, count as an atom's unless the density has a maximum there."], "structure": {"cell": {"a": 5.692, "b": 7.169, "c": 2.799}, "sites": [["Mo", "2a", 0, 0, 0], ["Cu", "2b", 0.5, 0, 0], ["Al", "4f", 0.25, 0.25, 0.5]], "relaxed_in": "r²SCAN", "starting_structure": "a calculated one from the Alexandria database"}, "values": {"mean_charges_e": {"Mo": -1.53, "Cu": -0.69, "Al": 1.11}, "mean_basin_volumes_Å3": {"Mo": 22.5, "Cu": 15.6, "Al": 9.5}}, "ground_state": {"method": "r²SCAN", "program": "our DFT code", "energy_above_hull_meV_per_atom": 126, "magnetic_order": "none"}, "run_times": {"this_property": ["Our DFT code, r²SCAN single point with Bader charges (4 atoms, 3,744 k-points): 51 s on 4 vCPUs (Intel Xeon)."]}}